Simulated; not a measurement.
{"formula": "CaTiSiO5", "space_group": "C2/c", "property": "point defect", "of": {"defect": "Nb on Ti's site"}, "method": {"name": "r²SCAN supercell at one k-point, searched from several starting structures in PBEsol, relaxed in VASP, given its energies by single points in our DFT code, corrected for its size, and set against HSE06's band edges", "program": "VASP 6.6.1 for the supercells' structures, with our DFT code for their energies, our DFT code for the band edges and the permittivity, and pydefect 0.10.1 for the correction", "known_error": "Twenty donors' levels were 0.15 eV from measured ones on average, but the seven deeper than 0.1 eV were 0.4 off and the worst 1.4; formation energies were 0.5 eV off for Schottky and Frenkel pairs, nearly all in halides, and a like calculation of neutral oxygen vacancies was 0.8 eV off. All those tests but the oxygen vacancies' had VASP's energies for the supercells, and not our DFT code's. The cells weren't relaxed again in our DFT code, which would usually change the energies only slightly. A capture's relaxation and emission peak are more sensitive to that."}, "notes": ["Charges from +1 to −1 were calculated, in a supercell of 80 atoms whose images lie 9.9 Å apart. There, at one mean-value k-point, away from Γ, VASP relaxed ten defect structures with PBEsol, and then, with r²SCAN, the best at each charge that the defect held. A relaxation stops, often at its first step in the second functional, once it is predicted to gain under 4 meV more in the first or 8 meV in the second, and that gain is counted. One that runs out of steps may have up to 50 meV left. The size correction (after Kumagai and Oba) uses a static permittivity of 13 to 191 by axis.", "Only the nearest neighbours are listed, so longer bonds may be left out. In such a compound of Ti, HSE06's gap may be too wide as well as too narrow, and the levels' depths err with it. The edges' error also passes into the formation energies of charged states, and of those with a shallow or localised carrier.", "The remaining notes are on the crystal's structure and ground state.", "A measured crystal that otherwise matches it is reported with a distortion to a lower symmetry, which the calculated one lacks.", "In a wide-gap oxide of Ti, V, Nb, Ta, Mo or W, the gap in r²SCAN is typically 0 to 15% below the measured edge of absorption, by our tests."], "caution": "Some of these results are doubtful; see the notes after them.", "values": {"host_band_gap_eV": 4.69, "stable_charges": [1, 0], "further_charges_may_be_stable": true, "transition_levels": [{"charges": "+1/0", "above_valence_band_eV": 3.97, "below_conduction_band_eV": 0.71, "kind": "electron localised at the defect"}], "formation_energy_with_fermi_level_at_valence_band_top_eV": {"+1": -3.9, "0": 0.07}, "formation_energy_with_fermi_level_in_mid_gap_eV": -1.56, "growth_for_these_energies": {"favours_the_defect": "most", "chemical_potentials_from_elements_at_0_K_eV": {"Nb": -0.85, "Ti": -2.55}, "in_equilibrium_with": ["solid CaSiO₃ from the Materials Project", "solid SiO₂ from the Materials Project", "solid CaNb₂O₆ from the Materials Project", "solid CaNb₂O₄ from the Materials Project"]}, "unpaired_electrons": {"+1": 0, "0": 1}, "capture_of_a_carrier": {"charge_before": 0, "captures": "hole", "zero_phonon_line_eV": 3.97, "relaxation_energy_eV": 0.95, "mean_phonon_energy_meV": 96, "huang_rhys_factor": 9.9, "classical_barrier_to_nonradiative_capture_eV": 2.38, "emission_peak_if_radiative_eV": 3.02, "emission_width_at_300_K_eV": 0.73}}, "structure": {"cell": {"a": 6.574, "b": 8.697, "c": 7.038, "beta": 113.81}, "sites": [["Ca", "4e", 0, 0.3296, 0.25], ["Ti", "4a", 0, 0, 0], ["Si", "4e", 0, 0.681, 0.25], ["O", "4e", 0, 0.0702, 0.25], ["O", "8f", 0.1013, 0.2125, 0.6169], ["O", "8f", 0.1853, 0.4352, 0.9102]], "relaxed_in": "r²SCAN", "starting_structure": "a calculated one from the Materials Project"}, "ground_state": {"method": "r²SCAN", "program": "our DFT code", "energy_above_hull_meV_per_atom": 0, "magnetic_order": "none"}, "notes_on_the_results": {"notes": ["Aligned by the mean electrostatic potential, HSE06's valence-band top lies 0.75 eV below r²SCAN's, and its conduction-band bottom 0.48 eV above r²SCAN's, whose gap is 3.46 eV with the supercell's settings. Unless it is said below, a deep level stays put while those edges move, so its depth changes by that edge's shift.", "The formation energies and levels are from single points in our DFT code with r²SCAN, at the same k-point, on the structures that VASP relaxed: the perfect cell's and the defect's at charges of +1, 0 and −1, and also as the trapped electron distorts it. The elements' energies are our DFT code's too, as the chemical potentials are. The structures, the spins, the orbitals that decide which states count and the relaxation that follows a capture are VASP's. So are r²SCAN's own gap and band edges above, and the energy by which the perfect crystal traps a carrier, which therefore compares only roughly with the energies here.", "At the level (+1/0) the electron is localised on a single Nb (one with 6 O neighbours). Its energy is taken from the orbital that it fills, in the distorted cell with that orbital empty, since r²SCAN would spread it out, and moves with the conduction-band bottom from r²SCAN to HSE06. It isn't known whether the defect can turn negative, since no starting structure put a second electron into the first one's distortion.", "At a charge of +1, it has 6 O at 1.90 to 2.05 Å, where Ti had 6 O at 1.86 to 2.02 Å. At a charge of 0 the defect has the localised electron. 82% of its orbital is on one Nb. The Nb's 6 bonds to O, of 1.90 to 2.05 Å, lengthen by between 0.03 and 0.09 Å.", "At a charge of 0 the defect can capture a hole from the valence-band top, which frees 3.97 eV. The atoms then move, by 1.4 amu^½ Å in mass-weighted distance, and give 0.95 eV to phonons, so the emission peaks at 3.02 eV. Of that relaxation, 0.41 eV is the correction for the cell's size, mostly for the ions' polarisation beyond it. The motion and its forces are only those within the cell. By the forces that set off that motion, the phonons' mean energy is 96 meV, and so the Huang–Rhys factor is 9.9. That makes the band 0.71 eV wide at half its height in the cold, and 0.73 eV at 300 K. The two states' parabolas cross 2.4 eV up, which is the classical barrier to capture without light. Any error in HSE06's gap passes into these energies. Stiff modes rule the phonons' mean energy, so the Huang–Rhys factor is a lower bound. This isn't the light of a transition within Nb's own d or f shells, which wasn't calculated. The hole is taken from its band's edge, though by this method it first traps itself in this crystal, by 0.99 eV, which would lower the zero-phonon line by as much. In our tests in GaN, this method's emission peaks were 0.15 to 0.9 eV too low.", "Where Nb has a partly filled d or f shell, its levels are less sure, since r²SCAN misplaces such a shell. At a charge of −1 the extra electrons spread widely from each of the search's usual starting structures that settled in PBEsol, whose conduction band lies too low. A DX centre isn't ruled out.", "By this method an electron also traps itself in the perfect crystal, by 0.60 eV, so no more than the rest of its depth binds it to the defect.", "O₂ is taken as no richer than at 1000 K and 1 bar, and all else is at 0 K. With the Fermi level less than 3.90 eV above the valence-band top its energy is below zero, so it would form until it had pushed the Fermi level back."]}, "run_times": {"this_property": ["Our DFT code, r²SCAN single point (16 atoms, 48 k-points): 8 s on 4 vCPUs (AMD EPYC).", "Our DFT code, HSE06 single point with band energies (16 atoms, 30 k-points, bands at 5 k-points): 61 s on 16 vCPUs (AMD EPYC).", "Our DFT code, r²SCAN single point with band energies (16 atoms, 120 k-points, bands at 4 k-points): 12 s on 4 vCPUs (AMD EPYC).", "Our DFT code, r²SCAN DFPT Γ-point phonons, permittivity and Born charges with their ground state (16 atoms, 48 k-points, further k-points of its own for the field's response): 27 s on 16 vCPUs (AMD EPYC).", "Our DFT code, r²SCAN DFPT Γ-point phonons with their ground state (16 atoms, 245 k-points): 56 s on 16 vCPUs (AMD EPYC).", "pydefect, finite-size charge corrections, 17 runs: 3 to 5 s each on 4 vCPUs (AMD EPYC), summing to 70 s.", "Our DFT code, r²SCAN single point, 5 runs (80 atoms, 1 k-point): from 19 s to 70 s (both of those: charged cell) on 4 vCPUs (Intel Xeon), summing to 3.0 min.", "Our DFT code, r²SCAN single point with band energies (16 atoms, 120 k-points, bands at 15 k-points): 14 s on 4 vCPUs (Intel Xeon).", "Its runs, timed or not, include those on the perfect crystal, and any on an element, but not those behind its hull of competing phases."]}}